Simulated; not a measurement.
{"formula": "In3GeO6", "space_group": "Cmc2_1", "property": "electric field gradients and quadrupole couplings", "method": {"name": "r²SCAN", "program": "dft", "known_error": "In our tests on 74 crystals, 83 quadrupole couplings of various elements lay typically 10% from the measured ones, and within 25% four times in five, though small ones can be far off."}, "notes": ["The gradients are for atoms at rest. Vzz is the tensor's principal value of largest size. A coupling is the size of eQVzz/h, for the isotope's tabulated quadrupole moment Q (Stone, IAEA, INDC(NDS)-0833, 2021). A site's number counts its element's sites in the structure's order.", "Spin–orbit coupling is left out, which can move the gradients at and beside In. In our tests it moved some heavy elements' by next to nothing, and Bi's in Bi₂Se₃ by over half."], "caution": "Some of these results are doubtful; see the notes after them.", "structure": {"cell": {"a": 8.679, "b": 10.659, "c": 5.596}, "sites": [["In", "4a", 0, 0.0873, 0], ["In", "8b", 0.2068, 0.3834, 0.0292], ["Ge", "4a", 0, 0.3335, 0.5355], ["O", "4a", 0, 0.2775, 0.8451], ["O", "4a", 0, 0.4984, 0.5668], ["O", "8b", 0.163, 0.0093, 0.2584], ["O", "8b", 0.1644, 0.2794, 0.3796]], "relaxed_in": "r²SCAN", "starting_structure": "a calculated one from the Alexandria database"}, "values": {"sites": {"In1": {"Vzz_1e21_V_per_m2": 8.81, "asymmetry": 0.36, "Vzz_axis": "at 82° to its shortest bond (to O)", "isotope": "115In", "quadrupole_coupling_size_MHz": 164, "highest_NQR_line_MHz": 27.1}, "In2": {"Vzz_1e21_V_per_m2": 5.01, "asymmetry": 0.48, "Vzz_axis": "at 64° to its shortest bond (to O)", "isotope": "115In", "quadrupole_coupling_size_MHz": 93.5, "highest_NQR_line_MHz": 15.3}, "Ge": {"Vzz_1e21_V_per_m2": 5.95, "asymmetry": 0.34, "isotope": "73Ge", "quadrupole_coupling_size_MHz": 28.2, "highest_NQR_line_MHz": 4.65}, "O1": {"Vzz_1e21_V_per_m2": 7.45, "asymmetry": 0.03, "isotope": "17O", "quadrupole_coupling_size_MHz": 4.61, "highest_NQR_line_MHz": 1.38}, "O2": {"Vzz_1e21_V_per_m2": -10.6, "asymmetry": 0.77, "isotope": "17O", "quadrupole_coupling_size_MHz": 6.53, "highest_NQR_line_MHz": 1.8}, "O3": {"Vzz_1e21_V_per_m2": 1.58, "asymmetry": 0.77, "isotope": "17O", "quadrupole_coupling_size_MHz": 0.98, "highest_NQR_line_MHz": 0.269}, "O4": {"Vzz_1e21_V_per_m2": -9.74, "asymmetry": 0.57, "isotope": "17O", "quadrupole_coupling_size_MHz": 6.03, "highest_NQR_line_MHz": 1.71}}}, "ground_state": {"method": "r²SCAN", "program": "dft", "energy_above_hull_meV_per_atom": 131, "magnetic_order": "none"}, "notes_on_the_results": {"notes": ["By Löwdin's projections, In1's p orbital along the axis of Vzz holds 0.35 electrons, and the two across it 0.39 each on average; In2's p orbital along the axis of Vzz holds 0.36 electrons, and the two across it 0.39 each on average. These counts move charge from anions to cations, so they compare only between sites with like neighbours, and to about 0.03 electron. In our tests an imbalance of under 0.2 electron followed the gradient poorly.", "At Ge, O1, O2, O3 and O4, a coarser mesh of k-points may change the gradient by up to a quarter, or by 0.04 × 10²¹ V/m² where it is small."]}, "run_times": {"this_property": ["r²SCAN single point with electric field gradients, 2 runs (20 atoms): 15 s (360 k-points) and 26 s (720 k-points) on 16 vCPUs (AMD EPYC).", "r²SCAN single point (20 atoms, 360 k-points): 27 s on 16 vCPUs (AMD EPYC).", "Together these used 18 vCPU-minutes."]}}